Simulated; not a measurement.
{"formula": "AgZnGaTe3", "space_group": "Cm", "property": "surface energy and band edges", "of": {"face": "(0 1 0)", "termination": "AgZnGaTe3, with AgZnGaTe3 at 2.16 Å beneath it as cut"}, "method": {"name": "r²SCAN+rVV10 on a slab, with HSE06 for the band edges that are marked so", "program": "dft", "known_error": "In our tests on ten faces, ionisation energies were on average 0.4 eV off in HSE06 and 0.8 in r²SCAN, and up to 1.1 and 1.7 too low (MgO), and seven faces' affinities 0.3 and 0.4 eV off on average, and up to 0.9 and 1.2; the surface energy is untested."}, "notes": ["The cut breaks 2.4 Ag–Te (2.75 Å), 2.4 Ga–Te (2.69 Å) and 2.4 Zn–Te (2.63 Å) bonds per nm², for the two new faces together.", "The slab is bare and stoichiometric. A learned potential (PET-OMat) chose its cut and starting positions, from which r²SCAN+rVV10 relaxed it, with its middle held. A reconstruction may have been missed.", "The remaining notes are on the crystal's structure and ground state.", "r²SCAN+rVV10 puts Cu's and Ag's filled d levels too high, so such a compound's gap is typically 0.6 to 1.1 eV too narrow, and can close.", "With spin–orbit coupling a gap in r²SCAN+rVV10 is usually too narrow, so it needn't be nearer the real one than the gap without."], "values": {"surface_energy_J_per_m2": 0.37, "ionisation_energy_eV": 4.85, "electron_affinity_eV": 4.34, "ionisation_energy_hse06_eV": 5.11, "electron_affinity_hse06_eV": 4.13, "gap_at_face_eV": 0.51, "tensile_surface_stress_averaged_over_directions_N_per_m": 0.5, "outer_atoms_move_out_from_slab_middle_A": {"Ag": -0.59, "Te": {"least": 0.06, "greatest": 0.49}, "Zn": -0.61, "Ga": -0.59}}, "structure": {"cell": {"a": 14.475, "b": 4.325, "c": 6.264, "beta": 115.54}, "sites": [["Ag", "2a", 0, 0, 0], ["Zn", "2a", 0.3327, 0, 0.3272], ["Ga", "2a", 0.6645, 0, 0.6748], ["Te", "2a", 0.1719, 0, 0.4286], ["Te", "2a", 0.4971, 0, 0.7254], ["Te", "2a", 0.8269, 0, 0.0819]], "relaxed_in": "r²SCAN+rVV10", "starting_structure": "a calculated one, made by putting other elements into a structure from the Materials Project or the Crystallography Open Database and relaxing it with the learned potential PET-OMat", "slab": {"atoms": 48, "thickness_A": 17.3, "surface_cell": {"a": 6.26, "b": 13.06, "gamma": 89.9}}}, "ground_state": {"method": "r²SCAN+rVV10", "program": "dft", "energy_above_hull_meV_per_atom": 17, "magnetic_order": "none"}, "notes_on_the_results": {"notes": ["The values leave out spin–orbit coupling, which takes the crystal's gap from 0.51 to 0.40 eV, and can move both band edges."]}, "run_times": {"this_property": ["The learned potential PET-OMat, first guess at the structure, which DFT may not use (6 atoms): 8 s on 4 vCPUs (AMD EPYC).", "The learned potential PET-OMat, screening and relaxations of candidate slabs, 4 runs (at most 128 atoms): from 44 s (1 face) to 4.1 min (15 faces) on 16 vCPUs, summing to 6.6 min.", "r²SCAN+rVV10 relaxation in a fixed cell, 5 runs (cell with vacuum): from 40 s (18 atoms, 18 k-points, 5 steps) to 96 s (48 atoms, 8 k-points, 6 steps) on 16 vCPUs (AMD EPYC), summing to 5.4 min.", "r²SCAN+rVV10 single point, 7 runs: from 16 s (6 atoms, 240 k-points) to 2.2 min (30 atoms, 15 k-points, cell with vacuum) on 4 vCPUs, summing to 6.3 min.", "r²SCAN+rVV10 single point, 14 runs: from 14 s (18 atoms, 35 k-points, cell with vacuum) to 4.3 min (48 atoms, 56 k-points, cell with vacuum) on 16 vCPUs (AMD EPYC), summing to 18 min.", "r²SCAN+rVV10 single point with band energies, 2 runs (cell with vacuum): 2.2 min (48 atoms, 15 k-points, bands at 17 k-points) and 3.0 min (24 atoms, 104 k-points, bands at 32 k-points) on 16 vCPUs (AMD EPYC).", "r²SCAN+rVV10 single point with band energies, 2 runs (6 atoms, bands at 1 k-point): 15 s (100 k-points) and 17 s (135 k-points) on 4 vCPUs (AMD EPYC).", "HSE06 single point with band energies (6 atoms, 100 k-points, bands at 3 k-points): 31 s on 16 vCPUs (AMD EPYC).", "HSE06 single point, 3 runs: from 50 s (6 atoms, 100 k-points) to 14 min (30 atoms, 6 k-points, cell with vacuum) on 16 vCPUs (AMD EPYC), summing to 27 min.", "Together these used 17 vCPU-hours.", "These runs were for 5 cuts of its faces together."]}}